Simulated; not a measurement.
{"formula": "Ba2IClF2", "space_group": "P4mm", "property": "relaxed structure and formation energy", "method": {"name": "r²SCAN+rVV10", "program": "dft"}, "notes": ["A learned potential took the relaxation's first steps, and DFT finished it. No distortion of lower symmetry was looked for, except any that an order of spins or orbitals brings, so the crystal may be unstable against one.", "The values with spin–orbit coupling rest on a further run, with no atom moved. All the others leave it out.", "The hull is built from a list of measured and predicted phases of these elements, in the same method. Most of those were relaxed by a learned potential and then loosely by DFT, which in a few left the potential's cell as it was.", "A label such as Ba1 counts that element's sites, in the structure's order.", "The formation energy is relative to bcc Ba, solid I₂, Cl₂ molecules and F₂ molecules.", "Our list of phases has no other structure of this formula, so none was compared.", "The gap of a halide in r²SCAN+rVV10 is typically 25 to 35% too narrow, by our tests.", "With spin–orbit coupling a gap in r²SCAN+rVV10 is usually too narrow, so it needn't be nearer the real one than the gap without."], "structure": {"cell": {"a": 4.455, "c": 8.033}, "sites": [["Ba", "1a", 0, 0, 0], ["Ba", "1b", 0.5, 0.5, 0.3557], ["I", "1a", 0, 0, 0.5596], ["Cl", "1b", 0.5, 0.5, 0.8852], ["F", "2c", 0.5, 0, 0.188]], "relaxed_in": "r²SCAN+rVV10", "before_relaxation": {"source": "a calculated one, made by putting other elements into a structure from the Materials Project or the Crystallography Open Database and relaxing it with the learned potential PET-OMat", "space_group": "P4mm", "cell": {"a": 4.495, "c": 8.498}, "sites": [["Ba", "1a", 0, 0, 0], ["Ba", "1b", 0.5, 0.5, 0.3506], ["I", "1a", 0, 0, 0.5611], ["Cl", "1b", 0.5, 0.5, 0.8956], ["F", "2c", 0.5, 0, 0.1879]]}}, "values": {"formation_energy_eV_per_atom": -3.448, "energy_above_hull_meV_per_atom": 25, "cohesive_energy_eV_per_atom": 4.95, "band_gap_eV": 4.95, "gap_is_direct": true, "least_direct_gap_eV": 4.95, "density_g_per_cm3": 4.95, "volume_Å3_per_atom": 26.57, "magnetic_order": "none", "formation_energy_with_spin_orbit_eV_per_atom": -3.443, "band_gap_with_spin_orbit_eV": 4.64, "least_direct_gap_with_spin_orbit_eV": 4.64, "dimensions_of_bonding": 3, "is_polar": true, "nearest_neighbours_Å": {"Ba–F": 2.6, "Ba–Cl": 3.28, "Ba–I": 3.54}, "neighbours": {"Ba1": "4 F at 2.69 Å, 4 Cl at 3.28 Å and 1 I at 3.54 Å", "Ba2": "4 F at 2.60 Å and 4 I at 3.55 Å", "I": "5 Ba (1 at 3.54 and 4 at 3.55 Å)", "Cl": "4 Ba at 3.28 Å", "F": "4 Ba (2 at 2.60 and 2 at 2.69 Å)"}, "lowest_mixture_of_other_formulas": [{"formula": "BaClF", "space_group": "P4/nmm", "share_of_atoms": 0.5, "formation_energy_eV_per_atom": -3.708, "structure_is_from": "the Materials Project"}, {"formula": "BaIF", "space_group": "P4/nmm", "share_of_atoms": 0.5, "formation_energy_eV_per_atom": -3.238, "structure_is_from": "the Materials Project"}], "energy_above_that_mixture_meV_per_atom": 25}, "notes_on_the_results": {"notes": ["Through its 1 I, 4 Cl and 4 F, Ba1 shares faces with 4 Ba, edges with 4 Ba, and corners with 8 Ba. Through its 4 I and 4 F, Ba2 shares faces with 4 Ba, edges with 4 Ba, and corners with 8 Ba.", "No moments survive from a start with parallel spins.", "The band gap is direct, at Γ."], "on_the_method": {"known_error": "On compounds with a large volume per atom in our tests, it missed measured formation enthalpies by 0.06 eV per atom and volumes by 1.7% on average. Its competing phases and elements may have used any of our builds. Put on one zero, their energies agreed within 0.13 meV per atom in nine of ten, but about one magnetic run in fifty ended in another state."}}, "run_times": {"relaxation_and_ground_state": ["The learned potential PET-MAD, first guess at the structure, which DFT may not use (6 atoms): 14 s on 4 vCPUs (AMD EPYC).", "r²SCAN+rVV10 single point, 3 runs (6 atoms): from 7 s (75 k-points) to 13 s (294 k-points) on 4 vCPUs (Intel Xeon), summing to 31 s.", "r²SCAN+rVV10 relaxation (6 atoms, 75 k-points, 6 steps): 16 s on 4 vCPUs (Intel Xeon).", "r²SCAN+rVV10 single point with band energies, 4 runs (6 atoms, 75 k-points): from 7 s (bands at 6 k-points) to 19 s (bands at 79 k-points) on 4 vCPUs (Intel Xeon), summing to 44 s.", "r²SCAN+rVV10+SOC single point with band energies (6 atoms, 75 k-points, bands at 10 k-points): 15 s on 4 vCPUs (Intel Xeon).", "r²SCAN+rVV10+SOC single point with band energies (6 atoms, 75 k-points, with a search for the band edges over many further k-points): 13 s on 16 vCPUs (Intel Xeon).", "Together these used 11 vCPU-minutes."]}}